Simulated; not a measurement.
{"formula": "ZrNiCuAl", "space_group": "F-43m", "property": "orbital make-up of the electronic states", "method": {"name": "r²SCAN, with Löwdin's projections of the states", "program": "our DFT code", "known_error": "In our tests on 61 crystals, our DFT code and VASP agreed within 0.05 eV on a centre and 1 point on a share nine times in ten, but another choice of orbitals often changes a share by 10 to 60% of itself, and typically moves a centre by 0.1 eV, or by 0.3 for an early metal's d and 0.7 for a metal's p."}, "notes": ["Our DFT code projects the states on free atoms' orbitals, made orthogonal by Löwdin's method, and our own script averages over energy, so counts and shares are approximate.", "A shell's centre is the mean energy of the middle 80% of its filled states, over all its element's atoms, and its marks are the means around their 10% and 90% points. Its count includes its share of the bonds, so a formally empty shell has one too.", "Energies are from the Fermi level, and states are counted down to −12 eV, or −17 for Zr 4d and Al 3p. A shell may have gaps between its marks, so its centre is a mean and needn't be a level. Weight in a distant band can pull a mark far out, and the centre too.", "Densities of states are of both spins, and are converged to about 5%, except beside narrow peaks and in dips. Those at the Fermi level are averaged over about 0.1 eV, so beside a steep edge they take in its tail.", "The rest of the states lies in shells that aren't named, such as most elements' outer s, or in no orbital, as between the atoms. Most metals' empty p shells aren't projected on, so their neighbours' counts and shares take in part of that weight."], "values": {"filled_shells": {"Zr 4d": {"electrons_per_atom": 3.3, "centre_eV": -2.6, "lower_mark_eV": -5.3, "upper_mark_eV": -0.4}, "Ni 3d": {"electrons_per_atom": 8.9, "centre_eV": -1.95, "lower_mark_eV": -3.2, "upper_mark_eV": -0.9}, "Cu 3d": {"electrons_per_atom": 9.7, "centre_eV": -3.53, "lower_mark_eV": -4.3, "upper_mark_eV": -2.2}, "Al 3p": {"electrons_per_atom": 2.6, "centre_eV": -3.07, "lower_mark_eV": -5.6, "upper_mark_eV": -0.6}}, "states_at_the_fermi_level_per_eV_per_atom": 0.39, "mean_states_per_eV_per_atom_in_ranges_from_the_fermi_level": {"−1.5 to 0 eV": 0.69, "−0.3 to 0 eV": 0.65, "0 to 0.3 eV": 0.27, "0 to 1.5 eV": 0.3}, "shares_at_the_fermi_level_percent": {"Zr 4d": 39, "Ni 3d": 27, "Al 3p": 17, "Cu 3d": 9, "the rest": 8}, "states_at_the_fermi_level_per_eV_per_atom_of_its_element": {"Zr 4d": 0.61, "Ni 3d": 0.42, "Cu 3d": 0.15, "Al 3p": 0.26}}, "structure": {"cell": {"a": 6.139}, "sites": [["Zr", "4a", 0, 0, 0], ["Ni", "4c", 0.25, 0.25, 0.25], ["Cu", "4d", 0.75, 0.75, 0.75], ["Al", "4b", 0.5, 0.5, 0.5]], "relaxed_in": "r²SCAN", "starting_structure": "a calculated one from the Open Quantum Materials Database"}, "ground_state": {"method": "r²SCAN", "program": "our DFT code", "energy_above_hull_meV_per_atom": 12, "magnetic_order": "none"}, "notes_on_the_results": {"notes": ["Within 1.5 eV of the Fermi level the density of states, per eV and atom and averaged over about 0.1 eV, is highest (0.98) at −1.15 eV. It stays above half of that from −1.33 to −0.08 eV. Within 1.5 eV of the Fermi level it is lowest (0.19) at +0.35 eV."]}, "run_times": {"this_property": ["Our DFT code, r²SCAN single point with density of states (4 atoms, 10×10×10 k-mesh, 19×19×19 k-mesh for the density of states): 19 s on 4 vCPUs (AMD EPYC)."]}}